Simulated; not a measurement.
{"formula": "KNa3F4", "space_group": "Cmmm", "property": "orbital make-up of the electronic states", "method": {"name": "r²SCAN, with Löwdin's projections of the states", "program": "our DFT code", "known_error": "In our tests on 61 crystals, our DFT code and VASP agreed within 0.05 eV on a centre and 1 point on a share nine times in ten, but another choice of orbitals often changes a share by 10 to 60% of itself, and typically moves a centre by 0.1 eV, or by 0.3 for an early metal's d and 0.7 for a metal's p."}, "notes": ["Our DFT code projects the states on free atoms' orbitals, made orthogonal by Löwdin's method, and our own script averages over energy, so counts and shares are approximate.", "A shell's centre is the mean energy of the middle 80% of its filled states, over all its element's atoms, and its marks are the means around their 10% and 90% points. Its count includes its share of the bonds, so a formally empty shell has one too.", "What a shell has below the lowest energy that is counted, as in the 2s bands of N, O and F, is left out, so its count can be short.", "Energies are from the valence-band top, and states are counted down to −12 eV, or −17 for K 3p. A shell may have gaps between its marks, so its centre is a mean and needn't be a level. Weight in a distant band can pull a mark far out, and the centre too.", "The shares of the highest filled and the lowest empty state are means over any states that are degenerate with them. Those within 0.3 eV can differ, since a flatter band nearby can outweigh that state.", "The remaining notes are on the crystal's structure and ground state.", "The gap of a halide in r²SCAN is typically 25 to 35% too narrow, by our tests."], "caution": "Some of these results are doubtful; see the notes after them.", "values": {"filled_shells": {"K 3p": {"electrons_per_atom": 6.0, "centre_eV": -9.39, "lower_mark_eV": -9.6, "upper_mark_eV": -9.2}, "F 2p": {"electrons_per_atom": 5.8, "centre_eV": -0.6, "lower_mark_eV": -1.2, "upper_mark_eV": -0.2}}, "shares_within_0.3_eV_of_the_valence_band_top_percent": {"F 2p": 98, "the rest": 2}, "shares_within_0.3_eV_of_the_conduction_band_bottom_percent": {"F 2p": 1, "the rest": 99}, "shares_of_the_highest_filled_state_percent": {"F 2p": 98, "the rest": 2}, "shares_of_the_lowest_empty_state_percent": {"the rest": 100}}, "structure": {"cell": {"a": 6.826, "b": 9.613, "c": 3.376}, "sites": [["K", "2a", 0, 0, 0], ["Na", "2b", 0.5, 0, 0], ["Na", "4f", 0.25, 0.25, 0.5], ["F", "4h", 0.2742, 0, 0.5], ["F", "4i", 0, 0.2612, 0]], "relaxed_in": "r²SCAN", "starting_structure": "a calculated one from the Alexandria database"}, "ground_state": {"method": "r²SCAN", "program": "our DFT code", "energy_above_hull_meV_per_atom": 47, "magnetic_order": "none"}, "notes_on_the_results": {"notes": ["The highest energy at which K 3p holds most of the states is −9.14 eV, and the next band begins 7.55 eV above that.", "The rest of the states lies in shells that aren't named, such as most elements' outer s, or in no orbital, as between the atoms. At the conduction-band bottom it is so large that the named shells are a poor description. Most metals' empty p shells aren't projected on, so their neighbours' counts and shares take in part of that weight."]}, "run_times": {"this_property": ["Our DFT code, r²SCAN single point with density of states (8 atoms, 200 k-points, 1,600-point k-mesh for the density of states): 10 s on 16 vCPUs (Intel Xeon)."]}}